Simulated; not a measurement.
{"formula": "LaBiCu2O2Te2", "space_group": "P4mm", "property": "infrared spectrum", "method": {"name": "r²SCAN, from the harmonic vibrations at Γ and the Born charges", "program": "dft", "known_error": "In our tests of r²SCAN on 200 measured infrared and Raman lines of 41 crystals, half of the frequencies were within 1.6% and nine in ten within 7%, soft ones worst, but no intensity was compared with a measurement."}, "notes": ["By symmetry, the optical modes are 2B1, seen in Raman spectra alone; and 5A1 + 7E, seen in both Raman and infrared spectra.", "Only a few kinds of bond are examined in naming a mode's motion, so it may also stretch others.", "The lines are at their harmonic, transverse frequencies. Stability away from Γ wasn't calculated. Intensities are areas, averaged over directions and for a mole of the formula as it's written. A relative one has the largest as 100, and is null where symmetry forbids the line. Brackets give the direction of the field that is absorbed. Only the main shares of the kinetic energy are given.", "r²SCAN can greatly overstate the polar distortion of a salt of Pb or Bi, and the frequencies and the static permittivity may then be well off.", "The remaining notes are on the crystal's structure and ground state.", "r²SCAN puts Cu's and Ag's filled d levels too high, so such a compound's gap is typically 0.6 to 1.1 eV too narrow, and can close.", "With spin–orbit coupling a gap in r²SCAN is usually too narrow, so it needn't be nearer the real one than the gap without."], "caution": "Some of these results are doubtful; see the notes after them.", "values": {"infrared_active_lines": 12, "strongest_line_cm-1": null}, "structure": {"cell": {"a": 4.113, "c": 9.483}, "sites": [["La", "1a", 0, 0, 0], ["Bi", "1b", 0.5, 0.5, 0.2513], ["Cu", "2c", 0.5, 0, 0.6305], ["O", "2c", 0.5, 0, 0.1307], ["Te", "1a", 0, 0, 0.4556], ["Te", "1b", 0.5, 0.5, 0.8058]], "relaxed_in": "r²SCAN", "starting_structure": "a calculated one from the Open Quantum Materials Database"}, "ground_state": {"method": "r²SCAN", "program": "dft", "energy_above_hull_meV_per_atom": 60, "magnetic_order": "none"}, "notes_on_the_results": {"notes": ["In r²SCAN the gap is only 0.24 eV, under the 0.3 eV that we ask of an infrared spectrum. So the spectrum's numbers are only as calculated, and none but the number of lines counts as a value.", "The Born charges, as means over directions and each element's atoms, are 5.11 for La, 6.49 for Bi, 1.07 for Cu, −4.11 for O and −2.76 for Te. A line's dipole needn't follow from the mean Born charges, since their principal values run from 4.84 to 7.32 for Bi, from −4.97 to −3.20 for O and from −3.39 to −2.13 for Te.", "The polar mode at 12 cm⁻¹ is so soft that a small error in the forces would move it far.", "The lowest vibration at Γ, at 12 cm⁻¹, is too near zero to tell whether the crystal would distort.", "In this method a strain lowers the structure's energy, so it is mechanically unstable, and these values are for it undistorted.", "Spin–orbit coupling closes the gap in r²SCAN, so these values, which leave it out, may be far off."]}, "run_times": {"this_property": ["r²SCAN DFPT Γ-point phonons, permittivity and Born charges with their ground state (8 atoms, 256 k-points, 2,904-point k-mesh for the density and further k-points of its own for the field's response): 2.4 min on 16 vCPUs (Intel Xeon).", "r²SCAN DFPT Γ-point phonons with their ground state (8 atoms, 968 k-points): 2.1 min on 16 vCPUs (Intel Xeon).", "Together these used 72 vCPU-minutes."]}}